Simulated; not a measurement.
{"formula": "BiGa3(BO3)4", "space_group": "R32", "property": "orbital make-up of the electronic states", "method": {"name": "r²SCAN, with Löwdin's projections of the states", "program": "our DFT code", "known_error": "In our tests on 61 crystals, our DFT code and VASP agreed within 0.05 eV on a centre and 1 point on a share nine times in ten, but another choice of orbitals often changes a share by 10 to 60% of itself, and typically moves a centre by 0.1 eV, or by 0.3 for an early metal's d and 0.7 for a metal's p."}, "notes": ["Our DFT code projects the states on free atoms' orbitals, made orthogonal by Löwdin's method, and our own script averages over energy, so counts and shares are approximate.", "A shell's centre is the mean energy of the middle 80% of its filled states, over all its element's atoms, and its marks are the means around their 10% and 90% points. Its count includes its share of the bonds, so a formally empty shell has one too.", "What a shell has below the lowest energy that is counted, as in the 2s bands of N, O and F, is left out, so its count can be short.", "Energies are from the valence-band top, and states are counted down to −12 eV, or −17 for Bi 6s and Ga 4s. A shell may have gaps between its marks, so its centre is a mean and needn't be a level. Weight in a distant band can pull a mark far out, and the centre too.", "The shares of the highest filled and the lowest empty state are means over any states that are degenerate with them. Those within 0.3 eV can differ, since a flatter band nearby can outweigh that state.", "The rest of the states lies in shells that aren't named, such as most elements' outer s, or in no orbital, as between the atoms.", "These states are calculated without spin–orbit coupling, which would split Bi 6p.", "The remaining notes are on the crystal's structure and ground state.", "With spin–orbit coupling a gap in r²SCAN is usually too narrow, so it needn't be nearer the real one than the gap without."], "values": {"filled_shells": {"Bi 6s": {"electrons_per_atom": 1.9, "centre_eV": -8.16, "lower_mark_eV": -9.9, "upper_mark_eV": -0.7}, "Bi 6p": {"electrons_per_atom": 1.2, "centre_eV": -4.27, "lower_mark_eV": -6.2, "upper_mark_eV": -2.1}, "Ga 4s": {"electrons_per_atom": 0.5, "centre_eV": -7.09, "lower_mark_eV": -8.4, "upper_mark_eV": -3.4}, "Ga 4p": {"electrons_per_atom": 0.8, "centre_eV": -4.93, "lower_mark_eV": -7.3, "upper_mark_eV": -2.1}, "B 2p": {"electrons_per_atom": 1.0, "centre_eV": -4.97, "lower_mark_eV": -7.1, "upper_mark_eV": -2.5}, "O 2p": {"electrons_per_atom": 4.9, "centre_eV": -3.33, "lower_mark_eV": -7.0, "upper_mark_eV": -1.0}}, "shares_within_0.3_eV_of_the_valence_band_top_percent": {"O 2p": 85, "Bi 6s": 11, "the rest": 2}, "shares_within_0.3_eV_of_the_conduction_band_bottom_percent": {"Bi 6p": 63, "O 2p": 13, "B 2p": 5, "Ga 4s": 4, "Ga 4p": 2, "the rest": 13}, "shares_of_the_highest_filled_state_percent": {"O 2p": 89, "Bi 6s": 9, "the rest": 2}, "shares_of_the_lowest_empty_state_percent": {"Bi 6p": 63, "O 2p": 12, "B 2p": 5, "Ga 4s": 3, "Ga 4p": 3, "the rest": 14}}, "structure": {"cell": {"a": 9.512, "c": 7.479}, "sites": [["Bi", "3a", 0, 0, 0], ["Ga", "9d", 0.5529, 0, 0], ["B", "3b", 0, 0, 0.5], ["B", "9e", 0.4455, 0, 0.5], ["O", "9e", 0.5905, 0, 0.5], ["O", "9e", 0.8545, 0, 0.5], ["O", "18f", 0.0285, 0.2165, 0.1867]], "relaxed_in": "r²SCAN", "starting_structure": "a calculated one from the Alexandria database"}, "ground_state": {"method": "r²SCAN", "program": "our DFT code", "energy_above_hull_meV_per_atom": 8, "magnetic_order": "none"}, "notes_on_the_results": {"notes": ["The remaining notes are on the crystal's structure and ground state.", "Without spin–orbit coupling, a wide gap in r²SCAN of an oxide of Bi is typically within about 10% of the measured edge of absorption."]}, "run_times": {"this_property": ["Our DFT code, r²SCAN single point with density of states (20 atoms, 5×5×5 k-mesh, 10×10×10 k-mesh for the density of states): 34 s on 16 vCPUs (AMD EPYC)."]}}